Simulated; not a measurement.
{"formula": "Tl8USe6", "space_group": "R-3", "property": "relaxed structure and formation energy", "method": {"name": "r²SCAN+rVV10", "program": "dft", "known_error": "On compounds of Pa to Cm in our tests, with or without rVV10, it missed over 50 measured formation enthalpies by 0.07 to 0.08 eV per atom and 147 volumes by 2.2% on average. Its competing phases and elements may have used any of our builds. Put on one zero, their energies agreed within 0.13 meV per atom in nine of ten, but about one magnetic run in fifty ended in another state."}, "notes": ["A learned potential took the relaxation's first steps, and DFT finished it. No distortion of lower symmetry was looked for, except any that an order of spins or orbitals brings, so the crystal may be unstable against one.", "The values with spin–orbit coupling rest on a further run, with no atom moved and the spins started along c. All the others leave it out. With Pa to Cm we haven't tested the coupling's effect on the formation energy against measurement, and it can differ much between functionals and between programs.", "The hull is built from a list of measured and predicted phases of these elements, in the same method. Most of those were relaxed by a learned potential and then loosely by DFT, which in a few left the potential's cell as it was.", "In our tests the cohesive energies of Th to Cm missed by up to 1 eV per atom.", "Without spin–orbit coupling, which lowers free atoms of Tl, Pb, Bi and Po, the cohesive energy is too high.", "A label such as Tl1 counts that element's sites, in the structure's order.", "The formation energy is relative to hcp Tl, α-U and trigonal Se.", "Our list of phases has no other structure of this formula, so none was compared.", "A partly filled 5f shell has several states in r²SCAN, and a calculation can end in one that is up to 0.1 eV per atom above the lowest, with another gap and another ranking of the magnetic orders.", "The moments on uranium are the spins alone, without the orbital moment, which opposes the spin and is usually as large or larger. The real moments on uranium, and their order, may be quite different, or they may vanish.", "Uranium has no stable isotope, so this crystal is radioactive.", "Its gap is called direct or indirect in the zone of the magnetic cell, which is twice as large as the crystal's primitive cell and folds its bands. r²SCAN puts the filled 5f levels of uranium too high and the empty ones too low, so the real gap may be much wider than r²SCAN's.", "With spin–orbit coupling a gap in r²SCAN+rVV10 is usually too narrow, so it needn't be nearer the real one than the gap without.", "r²SCAN+rVV10 can choose the wrong magnetic order, or give one to a crystal that really has none."], "caution": "Some of these results are doubtful; see the notes after them.", "structure": {"cell": {"a": 7.65, "c": 28.039}, "sites": [["Tl", "6c", 0, 0, 0.3311], ["Tl", "18f", 0.0104, 0.3503, 0.8797], ["U", "3a", 0, 0, 0], ["Se", "18f", 0.0128, 0.3038, 0.0618]], "relaxed_in": "r²SCAN+rVV10", "before_relaxation": {"source": "a calculated one from the Alexandria database", "space_group": "R-3", "cell": {"a": 7.827, "c": 28.442}, "sites": [["Tl", "6c", 0, 0, 0.3322], ["Tl", "18f", 0.006, 0.3471, 0.8822], ["U", "3a", 0, 0, 0], ["Se", "18f", 0.0077, 0.2975, 0.0601]]}}, "values": {"formation_energy_eV_per_atom": -0.656, "energy_above_hull_meV_per_atom": 27, "cohesive_energy_eV_per_atom": 3.39, "band_gap_eV": 0.83, "gap_is_direct": false, "least_direct_gap_eV": 0.92, "density_g_per_cm3": 8.23, "volume_Å3_per_atom": 31.58, "magnetic_order": "antiferromagnetic", "kind_of_order_is_decided_in_this_method": true, "net_moment_μB_per_formula_unit": 0.0, "formation_energy_with_spin_orbit_eV_per_atom": -0.596, "band_gap_with_spin_orbit_eV": 0.65, "dimensions_of_bonding": 2, "is_polar": false, "nearest_neighbours_Å": {"U–Se": 2.86, "Tl–Se": 2.95}, "neighbours": {"Tl1": "6 Se (3 at 3.18 and 3 at 3.23 Å) [TlSe₆ octahedron, angles 81 to 96°]", "Tl2": "3 Se (1 at 2.95, 1 at 2.99 and 1 at 3.19 Å) and 3 Tl (1 at 3.63 and 2 at 3.65 Å)", "U": "6 Se at 2.86 Å [USe₆ octahedron]", "Se": "1 U at 2.86 Å and 5 Tl at 2.95 to 3.23 Å"}, "lowest_mixture_of_other_formulas": [{"formula": "Tl4USe4", "space_group": "C2/m", "share_of_atoms": 0.6, "formation_energy_eV_per_atom": -0.854, "structure_is_from": "Alexandria"}, {"formula": "Tl2Se", "space_group": "P3", "share_of_atoms": 0.4, "formation_energy_eV_per_atom": -0.424, "structure_is_by_analogy": true}], "energy_above_that_mixture_meV_per_atom": 27}, "notes_on_the_results": {"notes": ["Through its 6 Se, Tl1 shares edges with 9 Tl and 3 U, and corners with 6 Tl (Tl–Se–Tl 167 to 171°). Through its 3 Se, Tl2 shares edges with 2 Tl and 1 U, and corners with 8 Tl (Tl–Se–Tl 86 to 171°) and 1 U. Through its 6 Se, U shares edges with 12 Tl, and corners with 6 Tl.", "The strongest bonds, judged by their lengths, form layers, and the shortest contact between those is Tl–Tl at 3.63 Å.", "The spins lie 7.7 Å or more apart and hardly couple, so they would be paramagnetic at all but the lowest temperatures.", "Spin–orbit coupling changes the gap by at most a third, and on average narrows the direct gaps by under a third of the least one, so the bands are taken not to be inverted by it. Its band edges weren't searched for again with spin–orbit coupling, so its gap with that may be too wide."]}, "run_times": {"relaxation_and_ground_state": ["The learned potential PET-OMat, first guess at the structure, which DFT may not use (15 atoms): 9 s on 4 vCPUs (AMD EPYC).", "r²SCAN+rVV10 single point, 2 runs (15 atoms): 13 s (32 k-points, light settings) and 26 s (25 k-points, spin-polarised) on 4 vCPUs (Intel Xeon).", "r²SCAN+rVV10 single point, 5 runs (spin-polarised): from 8 s (30 atoms, 16 k-points, light settings) to 51 s (15 atoms, 128 k-points) on 16 vCPUs (Intel Xeon), summing to 2.1 min.", "r²SCAN+rVV10 relaxation, 4 runs (spin-polarised): from 2.0 min (15 atoms, 81 k-points, 2 steps) to 20 min (30 atoms, 64 k-points, 2 steps) on 16 vCPUs, summing to 27 min.", "r²SCAN+rVV10 single point with band energies, 3 runs (30 atoms, spin-polarised): from 22 s (18 k-points, bands at 11 k-points) to 3.4 min (64 k-points, bands at 86 k-points) on 16 vCPUs, summing to 4.9 min.", "r²SCAN+rVV10+SOC single point with band energies (30 atoms, 18 k-points, bands at 11 k-points): 9.4 min on 16 vCPUs (Intel Xeon).", "Together these used 12 vCPU-hours."]}}